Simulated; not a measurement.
{"material": "amorphous SiO₂/largely crystalline HfO₂ with an oxide layer of 75% Y and 25% Li", "family": "dipole layers between amorphous silica and largely crystalline hafnia", "design": {"dopant": "Li", "codopant": "Y", "share": 75}, "added_cations_1e14_per_cm2": {"Li": 1.81, "Y": 5.44}, "method": "Learned potentials made this structure. NEP89 quenched the two films, and PET-MAD relaxed them, and then, with every mass set to 25 u, melted the middle of the stack at 5000 K, held it at 3200 K for 4.5 ps, cooled it to 1400 K in 9 ps and then to 100 K, and relaxed it. r²SCAN at 500 eV (PAW, Γ point, dipole correction) then relaxed it for up to 12 steps, towards 0.12 eV/Å. Atoms tagged 0 stayed where the potentials put them, and those tagged 2 moved as one body. The undoped stacks' and crystalline oxides' values were calculated beforehand in the DFT code, with the same PAW files. A threshold shift is the vacuum step of a blank, which is the same stack with a layer of HfO₂, less this stack's.", "check_against_measurements": "This method missed its check: for six elements, differences between mean shifts were 0.32 V off, where 0.25 was allowed and predicting no change gives 0.44. That supports a large change's direction, and not its size. The other quantities are unchecked. No measured shift was compared for Li. Measured with Y alone, in other stacks: −0.14 V for 0.1 nm of its oxide, and −0.22 V for 0.7 nm (Zheng et al., IEEE Transactions on Electron Devices, 2022).", "limits": "There is no silicon channel, gate metal or fixed charge, and the layer was put at the interface by hand. The potentials have no explicit long-range electrostatics. PET-MAD's energies favour large dipoles more than r²SCAN's do, so it probably exaggerates differences between layers. The slab's free faces can set its gap. The melt's height is fixed by an assumed volume for each oxide, which the added thickness mostly repeats.", "note": "This is one small glass. Its step scatters from glass to glass by 0.6 to 1.2 V, depending on the layer, so only the mean of many is a prediction. A state's shares are as the DFT code divides it among the atoms, and another division would give other shares.", "zero_of_the_shifts": "The blank only adds HfO₂ to HfO₂, which should shift nothing, yet its vacuum step lies 0.26 ± 0.05 V from that of the stack with no layer, for an unknown cause. So the zero of these shifts is unsure by about that much, and those from the blank were mostly more negative than the measured ones.", "threshold_shift_of_all_cells_V": {"mean": -0.529, "standard_error": 0.073, "cells": 128, "mean_from_the_stack_with_no_layer": -0.265}, "r2SCAN": {"vacuum_step_hafnia_less_silica_eV": -1.392, "slab_gap_eV": 4.056, "highest_filled_state_shares": {"O": 0.95, "Si": 0.04, "Hf": 0.0, "Y": 0.01, "Li": 0.0}, "lowest_empty_state_shares": {"O": 0.39, "Si": 0.0, "Hf": 0.61, "Y": 0.0, "Li": 0.0}, "threshold_shift_V": -0.179, "largest_force_left_eV_per_angstrom": 0.048, "dopants": {"Li": {"effective_coordination_number": 2.92, "oxygen_bond_angstrom": 1.901, "share_of_its_oxygens_on_Si": 0.83, "share_of_its_oxygens_on_Hf": 0.33}, "Y": {"effective_coordination_number": 5.29, "oxygen_bond_angstrom": 2.26, "share_of_its_oxygens_on_Si": 0.5, "share_of_its_oxygens_on_Hf": 0.58}}, "Si_O_Si_bridges": 41, "oxygens_on_one_Si": 14, "O_O_bonds": 0}, "structure_from_the_learned_potentials": {"cell_angstrom": [10.5, 10.5, 29.0], "elements": "O Si Si O O Si Si O O Si O O O O O O Si Si O O O O O Si O O O O O Si O O Si Si Si O O O O O Si O Si O O Si O Si O O O O O O Si Si Si O Si O Si O O O O O Si Si Si O O O O O O O Hf O O Hf Hf O Hf O Hf O O Hf O O O Hf O O Hf O Hf O O Hf O O O O Hf O O O Hf Hf O O O Hf O Hf O Hf O O O Hf O Hf O Hf O O O Hf O O Hf O O Hf O Hf O O O Hf O O Y Y Y O Y Li O Li O O O Y O O O O Y O", "tags": "011101101001001000001100111100000101100011010011010001100011010011011000122121121211212112122221111211222212211222212111211221121211122122112122111111111111111111", "positions_angstrom": [[3.617, 1.126, 7.537], [1.611, 1.194, 10.936], [7.824, 0.577, 12.072], [8.123, 0.65, 10.457], [2.63, 7.328, 5.71], [6.876, 5.93, 11.902], [2.632, 8.815, 11.496], [6.095, 4.151, 5.947], [7.196, 6.921, 13.13], [1.507, 3.139, 6.333], [9.418, 0.23, 6.164], [1.938, 8.118, 10.213], [2.141, 4.634, 6.094], [0.182, 6.115, 6.156], [5.948, 2.916, 10.332], [10.441, 2.784, 6.0], [6.279, 2.517, 6.137], [1.749, 6.162, 6.486], [7.219, 9.412, 7.016], [8.988, 1.961, 8.087], [7.073, 7.662, 17.622], [8.764, 9.401, 16.3], [2.459, 2.173, 5.436], [8.832, 9.543, 7.116], [6.468, 4.443, 12.437], [4.26, 8.717, 11.13], [10.066, 6.97, 11.646], [1.641, 5.965, 13.254], [9.32, 8.074, 6.72], [2.61, 7.685, 8.806], [4.846, 8.746, 6.477], [6.202, 2.205, 7.736], [6.778, 5.261, 6.938], [7.233, 9.058, 16.756], [9.443, 6.507, 7.092], [0.173, 1.237, 10.159], [8.41, 3.15, 11.265], [1.699, 2.822, 7.928], [9.465, 6.393, 8.723], [7.808, 2.2, 5.686], [0.043, 6.353, 13.114], [5.602, 6.594, 11.14], [3.26, 8.761, 6.253], [0.028, 4.676, 10.65], [5.09, 1.649, 5.421], [9.194, 1.832, 6.462], [2.827, 1.556, 9.967], [2.668, 7.016, 14.017], [9.324, 9.931, 8.615], [8.009, 5.859, 10.76], [3.969, 6.852, 9.119], [2.619, 8.9, 7.731], [6.53, 4.688, 8.437], [6.343, 9.307, 15.397], [6.883, 3.068, 11.637], [3.077, 2.262, 8.564], [6.088, 8.315, 7.383], [6.265, 6.781, 6.893], [9.587, 5.909, 10.334], [9.264, 4.102, 18.18], [3.602, 1.123, 5.906], [6.658, 1.682, 12.48], [8.343, 5.433, 6.593], [1.749, 6.509, 8.094], [7.313, 9.608, 12.49], [9.772, 4.994, 13.616], [5.746, 3.326, 8.814], [9.266, 0.895, 9.34], [5.024, 7.621, 10.088], [5.972, 8.356, 9.016], [3.092, 10.142, 5.403], [4.138, 3.494, 8.664], [0.769, 10.061, 15.224], [0.273, 7.907, 21.573], [0.321, 9.658, 23.528], [8.513, 2.453, 16.087], [1.687, 9.657, 22.053], [3.23, 1.83, 16.117], [8.731, 1.586, 18.955], [6.936, 2.65, 22.072], [0.124, 7.865, 19.381], [5.525, 0.905, 21.583], [5.378, 4.662, 19.429], [4.243, 6.918, 14.107], [9.528, 4.401, 23.164], [1.291, 4.305, 17.488], [8.38, 9.654, 23.593], [8.244, 5.987, 17.982], [1.205, 0.846, 17.965], [8.047, 4.4, 21.785], [3.73, 4.07, 18.465], [6.936, 6.151, 22.071], [3.123, 9.655, 23.588], [8.382, 6.154, 23.593], [1.687, 2.656, 22.05], [6.209, 9.911, 17.728], [4.877, 0.358, 16.068], [1.988, 7.115, 15.53], [4.302, 9.386, 19.544], [6.939, 9.652, 22.067], [1.597, 8.206, 17.875], [1.574, 6.09, 19.726], [5.566, 2.65, 23.544], [5.52, 4.4, 21.585], [1.686, 6.157, 22.053], [2.802, 7.907, 21.769], [1.412, 9.616, 20.02], [8.051, 7.902, 21.78], [9.526, 7.903, 23.163], [0.267, 4.525, 19.451], [6.754, 6.222, 19.939], [5.522, 7.896, 21.585], [8.381, 2.65, 23.597], [9.528, 0.904, 23.162], [5.567, 6.148, 23.544], [10.359, 0.677, 19.498], [0.271, 4.405, 21.572], [2.705, 9.887, 18.451], [3.64, 9.571, 16.744], [4.479, 6.55, 18.828], [0.323, 2.656, 23.529], [2.514, 2.554, 17.89], [6.65, 4.575, 17.925], [4.269, 4.404, 23.166], [5.566, 9.652, 23.534], [0.274, 8.261, 15.966], [9.489, 9.436, 19.234], [2.804, 0.904, 21.767], [3.703, 1.237, 18.882], [4.269, 7.903, 23.166], [9.473, 6.16, 19.702], [6.819, 9.698, 20.06], [7.603, 2.746, 17.83], [2.8, 4.409, 21.769], [0.322, 6.154, 23.53], [5.636, 0.741, 19.344], [0.275, 0.91, 21.571], [4.271, 0.903, 23.164], [5.921, 1.739, 17.372], [6.358, 2.68, 19.826], [8.053, 0.903, 21.777], [5.8, 8.04, 19.39], [3.124, 2.655, 23.58], [3.124, 6.157, 23.585], [2.183, 1.008, 14.269], [2.688, 6.162, 17.729], [10.207, 3.218, 12.293], [1.991, 10.275, 11.62], [10.054, 4.062, 15.888], [8.581, 8.182, 12.606], [4.282, 0.066, 14.181], [8.054, 5.882, 14.413], [2.419, 8.33, 13.014], [8.46, 5.484, 16.093], [9.17, 0.974, 12.917], [9.414, 0.782, 15.057], [0.416, 2.388, 14.702], [1.233, 2.724, 19.811], [9.914, 7.183, 17.472], [1.628, 2.115, 12.249], [5.519, 8.66, 13.464], [10.097, 7.516, 14.196]]}, "structure_after_r2SCAN": {"cell_angstrom": [10.5, 10.5, 29.0], "elements": "O Si Si O O Si Si O O Si O O O O O O Si Si O O O O O Si O O O O O Si O O Si Si Si O O O O O Si O Si O O Si O Si O O O O O O Si Si Si O Si O Si O O O O O Si Si Si O O O O O O O Hf O O Hf Hf O Hf O Hf O O Hf O O O Hf O O Hf O Hf O O Hf O O O O Hf O O O Hf Hf O O O Hf O Hf O Hf O O O Hf O Hf O Hf O O O Hf O O Hf O O Hf O Hf O O O Hf O O Y Y Y O Y Li O Li O O O Y O O O O Y O", "tags": "011101101001001000001100111100000101100011010011010001100011010011011000122121121211212112122221111211222212211222212111211221121211122122112122111111111111111111", "positions_angstrom": [[3.617, 1.126, 7.537], [1.604, 1.203, 10.876], [7.817, 0.599, 12.002], [8.075, 0.729, 10.388], [2.63, 7.328, 5.71], [6.875, 5.956, 11.872], [2.632, 8.869, 11.449], [6.095, 4.151, 5.947], [7.252, 6.967, 13.061], [1.507, 3.139, 6.333], [9.418, 0.23, 6.164], [1.926, 8.136, 10.199], [2.141, 4.634, 6.094], [0.182, 6.115, 6.156], [5.935, 2.919, 10.334], [10.441, 2.784, 6.0], [6.279, 2.517, 6.137], [1.749, 6.162, 6.486], [7.219, 9.412, 7.016], [8.988, 1.961, 8.087], [7.138, 7.775, 17.351], [8.849, 9.496, 16.071], [2.459, 2.173, 5.436], [8.832, 9.543, 7.116], [6.431, 4.481, 12.408], [4.246, 8.797, 11.043], [10.071, 7.012, 11.512], [1.71, 6.0, 13.032], [9.32, 8.074, 6.72], [2.61, 7.685, 8.806], [4.846, 8.746, 6.477], [6.202, 2.205, 7.736], [6.778, 5.261, 6.938], [7.311, 9.166, 16.495], [9.443, 6.507, 7.092], [0.16, 1.244, 10.13], [8.393, 3.198, 11.263], [1.699, 2.822, 7.928], [9.465, 6.393, 8.723], [7.808, 2.2, 5.686], [0.11, 6.397, 12.948], [5.594, 6.68, 11.169], [3.26, 8.761, 6.253], [0.032, 4.687, 10.604], [5.09, 1.649, 5.421], [9.194, 1.832, 6.462], [2.846, 1.472, 9.919], [2.742, 6.992, 13.86], [9.324, 9.931, 8.615], [7.988, 5.854, 10.718], [3.969, 6.852, 9.119], [2.619, 8.9, 7.731], [6.53, 4.688, 8.437], [6.436, 9.402, 15.135], [6.871, 3.099, 11.633], [3.077, 2.262, 8.564], [6.088, 8.315, 7.383], [6.265, 6.781, 6.893], [9.57, 5.906, 10.296], [9.326, 4.224, 17.965], [3.602, 1.123, 5.906], [6.68, 1.708, 12.479], [8.343, 5.433, 6.593], [1.749, 6.509, 8.094], [7.307, 9.612, 12.323], [9.837, 5.058, 13.475], [5.746, 3.326, 8.814], [9.256, 0.9, 9.318], [5.009, 7.65, 10.072], [5.972, 8.356, 9.016], [3.092, 10.142, 5.403], [4.138, 3.494, 8.664], [0.87, 10.138, 15.025], [0.36, 8.047, 21.275], [0.409, 9.798, 23.23], [8.581, 2.602, 15.817], [1.775, 9.797, 21.755], [3.346, 1.946, 15.85], [8.824, 1.694, 18.624], [7.024, 2.79, 21.774], [0.217, 8.004, 19.114], [5.613, 1.045, 21.285], [5.459, 4.804, 19.137], [4.31, 6.863, 13.951], [9.616, 4.541, 22.866], [1.369, 4.422, 17.232], [8.468, 9.794, 23.295], [8.315, 6.116, 17.781], [1.286, 0.99, 17.662], [8.135, 4.54, 21.487], [3.817, 4.209, 18.166], [7.024, 6.291, 21.773], [3.211, 9.795, 23.29], [8.47, 6.294, 23.295], [1.775, 2.796, 21.752], [6.287, 10.036, 17.446], [4.981, 0.478, 15.78], [2.04, 7.082, 15.352], [4.384, 9.536, 19.249], [7.027, 9.792, 21.769], [1.677, 8.349, 17.585], [1.669, 6.238, 19.45], [5.654, 2.79, 23.246], [5.608, 4.54, 21.287], [1.774, 6.297, 21.755], [2.89, 8.047, 21.471], [1.509, 9.758, 19.724], [8.138, 8.042, 21.482], [9.614, 8.043, 22.865], [0.361, 4.663, 19.175], [6.852, 6.356, 19.644], [5.61, 8.036, 21.286], [8.468, 2.79, 23.299], [9.616, 1.043, 22.864], [5.655, 6.288, 23.246], [10.45, 0.818, 19.206], [0.358, 4.545, 21.274], [2.788, 10.031, 18.152], [3.738, 9.697, 16.458], [4.57, 6.684, 18.553], [0.411, 2.796, 23.231], [2.607, 2.687, 17.598], [6.714, 4.711, 17.641], [4.357, 4.544, 22.867], [5.653, 9.792, 23.236], [0.374, 8.348, 15.756], [9.588, 9.576, 18.956], [2.892, 1.044, 21.469], [3.788, 1.376, 18.585], [4.357, 8.043, 22.867], [9.573, 6.295, 19.473], [6.904, 9.828, 19.765], [7.672, 2.889, 17.549], [2.888, 4.549, 21.471], [0.41, 6.294, 23.232], [5.718, 0.875, 19.053], [0.363, 1.05, 21.273], [4.358, 1.043, 22.866], [6.014, 1.861, 17.079], [6.454, 2.82, 19.534], [8.141, 1.042, 21.479], [5.87, 8.183, 19.103], [3.212, 2.795, 23.282], [3.211, 6.297, 23.287], [2.272, 1.081, 14.065], [2.781, 6.262, 17.468], [10.236, 3.233, 12.216], [1.942, 10.301, 11.618], [10.143, 4.186, 15.684], [8.622, 8.227, 12.505], [4.36, 0.131, 13.916], [8.153, 5.95, 14.262], [2.499, 8.369, 12.964], [8.559, 5.601, 15.907], [9.191, 0.962, 12.81], [9.528, 0.879, 14.929], [0.501, 2.479, 14.524], [1.33, 2.855, 19.531], [9.989, 7.3, 17.25], [1.678, 2.196, 12.12], [5.539, 8.663, 13.292], [10.197, 7.581, 14.006]]}, "run_times": ["melt and quench of 2 cells with the learned potential PET-MAD, 64 runs (162 atoms): 1,920 to 5,790 s each on 4 vCPUs (AMD EPYC, Intel Xeon).", "r²SCAN relaxation, 128 runs (162 atoms): 92 to 1,271 s each on 16 vCPUs (AMD EPYC, Intel Xeon).", "HSE06 single point, 4 runs (162 atoms): 438 to 804 s each on 16 vCPUs (AMD EPYC, Intel Xeon)."]}